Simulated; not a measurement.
{"material": "Fd-3m ZrW₂(100) on Fd-3m Bi₂Ru₂O₇(100)", "family": "joints between two conductors", "design": {"substrate": "Bi2Ru2O7", "film": "ZrW2", "fit": 1}, "method": "One abrupt interface between two stoichiometric slabs in vacuum, at 0 K, with the film strained to the substrate. Indices are on the axes of each space group's standard setting. Each crystal was relaxed beforehand in r²SCAN+rVV10 in VASP. The learned potential PET-MAD ranked its faces and endings, and with D3 chose the arrangement, and but for magnetic metals and some other magnets set the film's thinning and inner displacements and each slab's far face, which DFT holds as they are. r²SCAN+rVV10 in our DFT code (PAW, 480 eV, dipole correction) relaxed up to 6 Å on each side of the interface, and the same atoms of each slab alone, for up to three pairs of endings. The values are those of the pair with the highest work of separation less the cost of its two cuts, which is the potential's less what the bare slabs gain in DFT. That pair's bare substrate is then looked up in a table, made once beforehand, of the slabs that this library's calculations relaxed for the same cut of that face. The lowest in the same cell and on the same k-mesh is taken, unless one on another mesh, or in a smaller cell that tiles this one, is clearly lower. Any with more paired anions is passed over. The table's slab is run as it stands, in this cell and on this k-mesh, and here it's 0.17 J/m² lower than the search's own. So the work of separation, the substrate's bare levels and the contact potential are that slab's. The bare film is the search's own, and may not be its lowest.", "check_against_measurements": {"summary": "The works were compared with published values for 30 pairs. The 6 pairs of solid elements, whose values rest on estimated surface energies, were 0.27 J/m² off (root mean square), but the 24 of a metal on a carbide, nitride or boride, mostly measured as liquid drops and then raised by 28% (the median by which the solid metals' calculated surface energies exceed their liquids' measured surface tensions), were 1.3 J/m² too high on average, and their differences hardly beat predicting none (1.15 against 1.26 J/m²). The work functions of 41 faces, nearly all of elements, were 0.31 eV off, and 0.11 eV too low on average. Works between other compounds, and the distance, are unchecked. About a fifth of the library was added after this comparison: most of its magnets, ordered alloys and semimetals, every crystal of over 24 atoms, and those with Pr, Nd or a noble gas.", "properties": {"work of separation": {"bar": "missed, with an error in a change of 1.18 J/m², against a bar of 0.45 and 1.44 for predicting no change", "least_change_taken_as_resolved": "1.45 J/m²"}, "contact potential": {"bar": "missed, with an error in a change of 0.41 eV, against a bar of 0.30 and 0.82 for predicting no change", "least_change_taken_as_resolved": "0.45 eV"}}}, "warnings": ["Nothing tests how far the two crystals would react in time, or whether this interface could be grown. Other faces, endings or oxygen contents can give very different values."], "caution": "Some of these results are doubtful; see the notes after them.", "substrate": {"formula": "Bi2Ru2O7", "space_group": "Fd-3m", "lattice_lengths_A": [10.266, 10.266, 10.266], "face": "(100)", "cells_in_the_ending": 1, "outer_planes_before_relaxing": "BiRu, O at 0.8 Å, O₅ at 1.3 Å, O at 1.8 Å (the cut goes through a plane of Bi₂Ru₂, and leaves it partly filled, with BiRu)", "on_the_relaxed_bare_face": "each element's outermost atom lies at a depth of 0.0 Å for O, 0.9 Å for Bi and 1.4 Å for Ru", "bare_work_function_eV": 4.9}, "film": {"formula": "ZrW2", "space_group": "Fd-3m", "lattice_lengths_A": [7.607, 7.607, 7.607], "face": "(100)", "cells_in_the_ending": 1, "outer_planes_before_relaxing": "W₂, Zr at 1.0 Å, W₂ at 1.9 Å, Zr at 2.9 Å", "on_the_relaxed_bare_face": "each element's outermost atom lies at a depth of 0.0 Å for W and 0.8 Å for Zr", "note": "The lattice lengths are the unstrained crystal's, and the bare levels the strained film's.", "bare_work_function_eV": 4.27}, "fit": "2 cells of ZrW₂(100) on 1 of Bi₂Ru₂O₇(100), with [010] along [011], in 52.7 Å² and 97 atoms; the film is strained by −4.6% and −4.6% in the plane and +4.5% along its normal", "values": {"work_of_separation_J_per_m2": 5.27, "shortest_distance_across_A": 1.94, "contact_potential_eV": -0.63}, "standard_errors": {}, "definitions": {"work_of_separation_J_per_m2": "The energy to part the interface into two relaxed slabs, with the film still strained.", "shortest_distance_across_A": "The shortest distance between an atom of the substrate and one of the film.", "contact_potential_eV": "The film's work function less the substrate's, on the bare faces that join."}, "search": ["the learned potential PET-MAD, with D3's dispersion, relaxed 32 placings of 2 pairs of endings, and has a work of separation of 5.50 J/m² for this one, against its own bare slabs", "Bi₂Ru₂O₇ ends, before relaxing and in one cell of its face, in BiRu, O at 0.8 Å, O₅ at 1.3 Å, O at 1.8 Å (the cut goes through a plane of Bi₂Ru₂, and leaves it partly filled, with BiRu)", "ZrW₂ ends, before relaxing and in one cell of its face, in W₂, Zr at 1.0 Å, W₂ at 1.9 Å, Zr at 2.9 Å"], "other_endings": ["with ZrW₂ ending in Zr, W₂ at 1.0 Å, Zr at 1.9 Å, W₂ at 2.9 Å, the search's own cells rank 0.48 J/m² behind in the same DFT, and that pair was taken no further"], "bonding": "shortest distance across 1.94 Å (W–O, the film's atom first); contacts within 1.17 times their covalent radii and 0.7 Å of both atoms' shortest: W–O 19.0 per nm² at 1.94–2.16 Å, Zr–O 5.7 per nm² at 2.25–2.31 Å, W–Ru 7.6 per nm² at 2.55–2.69 Å, Zr–Ru 3.8 per nm² at 2.77–2.91 Å, W–Bi 3.8 per nm² at 2.90–3.02 Å", "structure": {"cell_A": [[7.259, 0.0, 0.0], [0.0, 7.259, 0.0], [0.0, 0.0, 40.32]], "symbols": "Bi Ru O O O O O O O Bi Bi Ru Ru O O O O O O O Bi Bi Ru Ru O O O O O O O Bi Bi Ru Ru O O O O O O O Bi Bi Ru Ru O O O O O O O Bi Ru Zr W W Zr W W Zr W W Zr W W Zr W W Zr W W Zr W W Zr W W Zr W W Zr W W Zr W W Zr W W Zr W W Zr W W", "substrate_atoms": 55, "positions_from_the_learned_potential_A": [[3.63, 1.24, 7.27], [7.26, 5.7, 7.49], [0.0, 3.84, 7.86], [3.63, 3.27, 7.76], [1.57, 5.96, 8.33], [5.62, 1.46, 8.3], [1.64, 1.47, 8.3], [5.68, 5.96, 8.31], [3.63, 0.12, 9.08], [1.82, 3.44, 9.22], [5.44, 3.44, 9.21], [5.44, 0.01, 9.73], [1.82, 0.02, 9.73], [0.0, 7.24, 10.47], [0.0, 3.59, 10.66], [2.11, 1.55, 10.91], [5.12, 5.89, 11.02], [2.14, 5.89, 11.02], [5.15, 1.55, 10.91], [3.63, 3.64, 11.58], [0.0, 5.42, 12.09], [0.0, 1.89, 12.14], [3.63, 1.87, 12.19], [3.63, 5.42, 12.18], [3.63, -0.0, 12.98], [0.0, -0.0, 13.46], [5.11, 2.15, 13.46], [2.15, 5.11, 13.46], [5.11, 5.11, 13.46], [2.15, 2.15, 13.46], [-0.0, 3.63, 13.93], [5.36, 0.0, 14.6], [1.78, 7.21, 14.77], [1.79, 3.64, 14.71], [5.48, 3.62, 14.72], [3.63, 3.56, 15.49], [3.62, 0.05, 16.34], [5.7, 5.13, 15.94], [1.53, 2.19, 16.08], [5.78, 2.22, 16.18], [1.47, 5.15, 15.97], [0.05, 0.06, 16.45], [3.65, 2.06, 17.12], [3.72, 5.41, 17.34], [7.18, 5.5, 17.14], [0.12, 1.83, 17.39], [0.19, 3.72, 18.16], [2.65, 4.2, 19.46], [0.75, 5.99, 18.86], [6.23, 1.08, 19.42], [1.61, 1.57, 18.72], [5.65, 5.99, 18.32], [3.47, 6.65, 19.33], [5.31, 3.57, 19.61], [1.67, 7.19, 20.16], [7.09, 5.37, 33.05], [4.36, 4.46, 32.28], [6.19, 2.64, 32.28], [1.64, 3.54, 31.25], [6.17, 4.45, 30.3], [4.36, 2.64, 30.3], [3.45, 5.36, 29.29], [0.73, 4.45, 28.31], [2.54, 2.64, 28.31], [5.27, 3.55, 27.32], [2.54, 4.45, 26.33], [4.36, 6.27, 26.33], [3.46, 1.74, 25.35], [4.38, 4.45, 24.31], [6.17, 2.65, 24.33], [5.28, 7.17, 23.26], [6.19, 4.49, 22.29], [4.34, 2.65, 22.37], [3.44, 5.35, 21.25], [0.75, 4.4, 20.16], [2.37, 2.43, 20.36], [3.46, 1.74, 33.05], [0.73, 0.83, 32.28], [2.56, 6.27, 32.28], [5.27, 7.17, 31.25], [2.54, 0.82, 30.3], [0.73, 6.27, 30.3], [7.08, 1.73, 29.29], [4.36, 0.82, 28.31], [6.17, 6.27, 28.31], [1.64, 7.17, 27.32], [6.17, 0.82, 26.33], [0.73, 2.64, 26.33], [7.07, 5.35, 25.33], [0.71, 0.82, 24.37], [2.55, 6.24, 24.36], [1.63, 3.54, 23.3], [2.58, 0.83, 22.54], [0.74, 6.23, 22.4], [7.06, 1.74, 21.42], [4.36, 0.79, 20.38], [6.35, 6.41, 20.15]], "relaxed_positions_A": [[3.63, 1.24, 7.27], [7.26, 5.7, 7.49], [0.0, 3.84, 7.86], [3.63, 3.27, 7.76], [1.57, 5.96, 8.33], [5.62, 1.46, 8.3], [1.64, 1.47, 8.3], [5.68, 5.96, 8.31], [3.63, 0.12, 9.08], [1.82, 3.44, 9.22], [5.44, 3.44, 9.21], [5.44, 0.01, 9.73], [1.82, 0.02, 9.73], [0.0, 7.24, 10.47], [0.0, 3.59, 10.66], [2.11, 1.55, 10.91], [5.12, 5.89, 11.02], [2.14, 5.89, 11.02], [5.15, 1.55, 10.91], [3.63, 3.64, 11.58], [0.0, 5.42, 12.09], [0.0, 1.89, 12.14], [3.63, 1.87, 12.19], [3.63, 5.42, 12.18], [3.63, 0.0, 12.98], [0.0, 0.0, 13.46], [5.11, 2.15, 13.46], [2.15, 5.11, 13.46], [5.11, 5.11, 13.46], [2.15, 2.15, 13.46], [0.0, 3.63, 13.93], [5.42, 0.04, 14.67], [1.82, 7.2, 14.7], [1.8, 3.63, 14.72], [5.46, 3.62, 14.72], [3.62, 3.59, 15.51], [3.61, 0.02, 16.34], [5.69, 5.16, 15.93], [1.53, 2.17, 16.07], [5.79, 2.22, 16.13], [1.44, 5.12, 15.97], [0.02, 0.04, 16.41], [3.57, 1.99, 17.19], [3.76, 5.37, 17.31], [7.19, 5.49, 17.13], [0.09, 1.81, 17.36], [0.16, 3.68, 18.18], [2.64, 4.19, 19.45], [0.79, 5.97, 18.86], [6.2, 1.1, 19.37], [1.69, 1.52, 18.64], [5.66, 5.98, 18.32], [3.46, 6.62, 19.36], [5.31, 3.6, 19.65], [1.69, 7.24, 20.13], [7.08, 5.35, 33.07], [4.35, 4.44, 32.31], [6.18, 2.62, 32.3], [1.63, 3.53, 31.27], [6.16, 4.43, 30.33], [4.35, 2.62, 30.32], [3.44, 5.34, 29.31], [0.72, 4.43, 28.34], [2.53, 2.62, 28.34], [5.25, 3.53, 27.34], [2.53, 4.43, 26.35], [4.34, 6.25, 26.35], [3.45, 1.72, 25.34], [4.35, 4.44, 24.33], [6.15, 2.64, 24.34], [5.26, 7.14, 23.25], [6.15, 4.49, 22.28], [4.32, 2.61, 22.34], [3.38, 5.34, 21.24], [0.74, 4.36, 20.14], [2.34, 2.44, 20.38], [3.45, 1.72, 33.07], [0.72, 0.81, 32.31], [2.55, 6.25, 32.3], [5.26, 7.16, 31.27], [2.53, 0.8, 30.33], [0.72, 6.25, 30.32], [7.07, 1.71, 29.31], [4.35, 0.8, 28.34], [6.16, 6.25, 28.34], [1.62, 7.16, 27.34], [6.16, 0.8, 26.35], [0.71, 2.62, 26.35], [7.06, 5.33, 25.33], [0.7, 0.81, 24.38], [2.52, 6.23, 24.37], [1.61, 3.53, 23.29], [2.56, 0.8, 22.51], [0.71, 6.22, 22.42], [7.03, 1.74, 21.42], [4.4, 0.77, 20.31], [6.4, 6.45, 20.15]], "largest_force_eV_per_A": 0.051}, "notes_on_the_results": {"warnings": ["The joined cell has rearranged, moving an atom of O in Bi₂Ru₂O₇ by 1.4 Å, and another search could end elsewhere.", "Alone, the slab of Bi₂Ru₂O₇ has rearranged, moving an atom of O by 2.1 Å. Its bare levels are that slab's, and the work is measured against it.", "The method joins the film to the table's slab again only where under 0.5 J/m² of work is left, so this joined cell is the search's own, and may not be the lowest. A lower one would have a higher work, and could have another line-up and dipole.", "The comparison with measurements had each search's own bare slabs and joined cell, so it doesn't test a work that is found this way."]}, "run_times": ["structure search with the learned potential PET-MAD and D3 (97 atoms): 427 s on 16 vCPUs (AMD EPYC).", "r²SCAN+rVV10 relaxation of a slab in our DFT code, 5 runs (42 to 97 atoms): 43 to 358 s each on 16 vCPUs (AMD EPYC, Intel Xeon).", "r²SCAN+rVV10 single point of a slab in our DFT code, 5 runs (42 to 97 atoms): 55 to 733 s each on 16 vCPUs (Intel Xeon).", "r²SCAN+rVV10 single point of the table's slab in our DFT code (55 atoms): 68 s on 16 vCPUs (AMD EPYC)."]}